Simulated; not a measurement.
{"formula": "Mg5Au2Ga", "space_group": "Pbam", "property": "optical response and colour of a metal", "method": {"name": "r²SCAN", "program": "dft", "known_error": "In our tests on 21 metals, its reflectance near 633 nm missed the measured one by 4 percentage points in the median, but by 19 to 28 in copper, TiN and AuAl₂, and in an earlier test by 38 in VN."}, "notes": ["The spectrum is that of independent particles, without local fields or spin–orbit coupling. The free electrons' damping isn't calculated, but taken as 0.1 eV. The transitions between bands are smeared by 0.1 eV, and their lifetimes, which would smooth peaks and dips, are left out.", "A reflectance is a flat surface's at normal incidence, and the colour is that of its mirror reflection in daylight. They and ε are means over polarisations. The film is free-standing and has that mean ε, and the sunlight is AM1.5G. The sphere is far smaller than the wavelength, and a value for a range is a mean over photon energy.", "r²SCAN puts the filled d bands of Au too high, so any transitions from them begin too low, in a true metal by some tenths of an eV.", "The lowest plasmon is taken as the first energy at which ε₁ rises through zero with an ε₂ under 2, or under 5 if that zero is sharp. The strongest peak of energy loss can lie far higher. Over 8 eV ε₁ often grazes zero, so the plasmon can be many eV wide, and another zero could have counted. Its energy hasn't been tested against measurement."], "structure": {"cell": {"a": 5.889, "b": 11.294, "c": 4.457}, "sites": [["Mg", "2a", 0, 0, 0], ["Mg", "4g", 0.1146, 0.2648, 0], ["Mg", "4h", 0.1716, 0.6099, 0.5], ["Au", "4h", 0.1411, 0.8601, 0.5], ["Ga", "2c", 0, 0.5, 0]], "relaxed_in": "r²SCAN", "starting_structure": "a calculated one from the Alexandria database"}, "values": {"unscreened_plasma_energy_of_free_electrons_eV": 5.15, "least_unscreened_plasma_energy_over_polarisations_eV": 4.77, "polarisation_of_plasmon_and_onset": "along c", "lowest_plasmon_eV": 11.82, "interband_onset_eV": null, "reflectance_percent": {"450 nm": 78, "550 nm": 79, "633 nm": 79, "650 nm": 79}, "permittivity_at_633_nm": {"ε1": -24, "ε2": 21}, "interband_ε2": {"0.5 eV": 143, "0.75 eV": 102, "1 eV": 77, "1.25 eV": 57, "1.5 eV": 34, "2 eV": 20, "3 eV": 7.1, "5 eV": 2.7}, "plasmonic_quality_−ε1/ε2_at_633_nm": 1.2, "colour_CIELAB": {"L*": 91, "a*": -1, "b*": 1, "C*": 1}, "sunlight_absorbed_by_an_opaque_piece_percent": 20, "daylight_through_a_10_nm_film_percent": 19, "width_of_hyperbolic_range_eV": 0.0, "absorption_of_a_small_sphere_in_water_um2_per_um3": {"400 to 700 nm": 10, "700 to 1350 nm": 2.0}, "mean_interband_ε2_from_800_to_2500_nm": 79}, "ground_state": {"method": "r²SCAN", "program": "dft", "energy_above_hull_meV_per_atom": 39, "magnetic_order": "none"}, "notes_on_the_results": {"notes": ["The free electrons' plasma energy is 5.15 eV (5.2 along a, 4.8 along b and 5.5 along c). The plasmon is given for light polarised along c, where the crystal conducts best. With the transitions between bands, the lowest plasmon lies at 11.82 eV, where that polarisation's ε₁ rises through zero and ε₂, with the free electrons' part, is 0.80.", "For light polarised along c, the ε₂ of the transitions between bands is already over 1 at 0.3 eV, the lowest energy that is looked at, so no onset is given. A clear window, in which it stays under 1 just above the plasmon, is looked for only where the plasmon lies under 5 eV.", "At 633 nm, depending on the polarisation, it reflects 80% along a, 80% along b and 76% along c, a contrast of 3 points by the unrounded values.", "The absorption of a small sphere of it in water has no strong, clear peak between 0.5 and 5 eV, but rises to 201 μm² per μm³ by 5 eV. The sphere's plasmon needs ε₁ near −3.5 and a small ε₂."]}, "run_times": {"this_property": ["r²SCAN single point with independent-particle optics (16 atoms, 210 k-points, 105-point k-mesh for the optics, 190 bands, k·p interpolation between the k-points): 2.9 min on 4 vCPUs (AMD EPYC)."]}}